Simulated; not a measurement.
{"formula": "CeTcPH", "space_group": "P4/nmm", "property": "electric field gradients and quadrupole couplings", "method": {"name": "r²SCAN", "program": "dft", "known_error": "In our tests on 74 crystals, none a known magnet or with a U, 83 quadrupole couplings lay typically 10% from the measured ones, but small ones can be far off, and in four salts with nearly degenerate d orbitals Fe's Mössbauer splittings were mostly 1.6 to 3 times too large."}, "notes": ["The gradients are for atoms at rest. Vzz is the tensor's principal value of largest size. A coupling is the size of eQVzz/h, for the isotope's tabulated quadrupole moment Q (Stone, IAEA, INDC(NDS)-0833, 2021).", "Spin–orbit coupling is left out, which can move the gradients at and beside Ce. In our tests it moved some heavy elements' by next to nothing, and Bi's in Bi₂Se₃ by over half.", "The gradients are those of the magnetic state, whose order, uneven filling of the orbitals or slight distortion can give a site a gradient or an asymmetry that the structure's symmetry forbids. Where it makes a site's atoms differ, the largest is given. An NQR line leaves out the hyperfine field of that order, which would split it.", "Our tests had no ²H.", "The remaining notes are on the crystal's structure and ground state.", "r²SCAN leaves the 4f electron of trivalent Ce at the Fermi level, which can make an insulator a metal. A partly filled 4f shell has several states in r²SCAN, and a calculation can end in one that is up to 0.1 eV per atom above the lowest.", "r²SCAN can give a metal moments that are too large, or that the real one lacks, and can choose the wrong order."], "caution": "Some of these results are doubtful; see the notes after them.", "structure": {"origin_choice": 2, "cell": {"a": 4.105, "c": 7.483}, "sites": [["Ce", "2c", 0.25, 0.25, 0.327], ["Tc", "2a", 0.75, 0.25, 0], ["P", "2c", 0.25, 0.25, 0.8432], ["H", "2b", 0.75, 0.25, 0.5]], "relaxed_in": "r²SCAN", "starting_structure": "a calculated one from the Alexandria database"}, "values": {"sites": {"Ce": {"Vzz_1e21_V_per_m2": null}, "Tc": {"Vzz_1e21_V_per_m2": 10.4, "asymmetry": 0.0, "isotope": "99Tc", "quadrupole_coupling_size_MHz": 32.4, "highest_NQR_line_MHz": 5.4}, "P": {"Vzz_1e21_V_per_m2": 0.54, "asymmetry": 0.0}, "H": {"Vzz_1e21_V_per_m2": -0.06, "asymmetry": 0.0, "Vzz_axis": "along c", "isotope": "2H", "quadrupole_coupling_size_MHz": 0.0043, "highest_NQR_line_MHz": 0.0032}}}, "ground_state": {"method": "r²SCAN", "program": "dft", "energy_above_hull_meV_per_atom": 19, "magnetic_order": "ferromagnetic", "kind_of_order_is_decided_in_this_method": false}, "notes_on_the_results": {"notes": ["In 10²¹ V/m², Vzz comes out as −3.85 (asymmetry 0.00) at Ce. That isn't given as a value, since the f shell may be partly filled, and this calculation can't be relied on for which of its orbitals are filled.", "At Tc and P, a coarser mesh of k-points may change the gradient by up to a quarter, or by 0.04 × 10²¹ V/m² where it is small.", "The remaining notes are on the crystal's structure and ground state.", "The magnetic order is undecided, since the lowest states are too close to rank with confidence."]}, "run_times": {"this_property": ["r²SCAN single point with electric field gradients, 2 runs (8 atoms, spin-polarised): 40 s (1,452 k-points) and 87 s (3,150 k-points) on 16 vCPUs (Intel Xeon)."]}}